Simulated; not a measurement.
{"material": "amorphous SiO₂/largely crystalline HfO₂ with an oxide layer of 75% Nb and 25% Sn", "family": "dipole layers between amorphous silica and largely crystalline hafnia", "design": {"dopant": "Nb", "codopant": "Sn", "share": 25}, "added_cations_1e14_per_cm2": {"Nb": 5.44, "Sn": 1.81}, "method": "Learned potentials made this structure. NEP89 quenched the two films, and PET-MAD relaxed them, and then, with every mass set to 25 u, melted the middle of the stack at 5000 K, held it at 3200 K for 4.5 ps, cooled it to 1400 K in 9 ps and then to 100 K, and relaxed it. r²SCAN at 500 eV (PAW, Γ point, dipole correction) then relaxed it for up to 12 steps, towards 0.12 eV/Å. Atoms tagged 0 stayed where the potentials put them, and those tagged 2 moved as one body. The undoped stacks' and crystalline oxides' values were calculated beforehand in the DFT code, with the same PAW files. A threshold shift is the vacuum step of a blank, which is the same stack with a layer of HfO₂, less this stack's.", "check_against_measurements": "This method missed its check: for six elements, differences between mean shifts were 0.32 V off, where 0.25 was allowed and predicting no change gives 0.44. That supports a large change's direction, and not its size. The other quantities are unchecked. No measured shift was compared for Nb. No measured shift was compared for Sn.", "limits": "There is no silicon channel, gate metal or fixed charge, and the layer was put at the interface by hand. The potentials have no explicit long-range electrostatics. PET-MAD's energies favour large dipoles more than r²SCAN's do, so it probably exaggerates differences between layers. The slab's free faces can set its gap. The melt's height is fixed by an assumed volume for each oxide, which the added thickness mostly repeats.", "note": "This is one small glass. Its step scatters from glass to glass by 0.6 to 1.2 V, depending on the layer, so only the mean of many is a prediction. A state's shares are as the DFT code divides it among the atoms, and another division would give other shares.", "zero_of_the_shifts": "The blank only adds HfO₂ to HfO₂, which should shift nothing, yet its vacuum step lies 0.26 ± 0.05 V from that of the stack with no layer, for an unknown cause. So the zero of these shifts is unsure by about that much, and those from the blank were mostly more negative than the measured ones. This layer's mean shift is negative from the blank and positive from the stack with no layer, so the calculation doesn't show which way it moves a threshold.", "threshold_shift_of_all_cells_V": {"mean": -0.261, "standard_error": 0.077, "cells": 123, "mean_from_the_stack_with_no_layer": 0.012}, "r2SCAN": {"vacuum_step_hafnia_less_silica_eV": -1.043, "slab_gap_eV": 2.721, "highest_filled_state_shares": {"Si": 0.0, "O": 0.96, "Hf": 0.04, "Nb": 0.0, "Sn": 0.0}, "lowest_empty_state_shares": {"Si": 0.0, "O": 0.31, "Hf": 0.02, "Nb": 0.63, "Sn": 0.03}, "threshold_shift_V": -0.823, "largest_force_left_eV_per_angstrom": 0.444, "dopants": {"Nb": {"effective_coordination_number": 4.41, "oxygen_bond_angstrom": 1.912, "share_of_its_oxygens_on_Si": 0.31, "share_of_its_oxygens_on_Hf": 0.58}, "Sn": {"effective_coordination_number": 4.98, "oxygen_bond_angstrom": 2.051, "share_of_its_oxygens_on_Si": 0.4, "share_of_its_oxygens_on_Hf": 0.7}}, "Si_O_Si_bridges": 42, "oxygens_on_one_Si": 13, "O_O_bonds": 0}, "structure_from_the_learned_potentials": {"cell_angstrom": [10.5, 10.5, 30.0], "elements": "Si O O O O Si O Si O O O O O O O O Si O O O O Si Si O Si Si Si Si O O O O O O O O O Si O O O Si Si O O O Si O Si Si Si Si O O Si O O O O O O O Si Si O O Si Si O Si O O O O O O O Hf O O O O O O Hf Hf Hf Hf Hf Hf Hf O O Hf Hf Hf Hf Hf Hf Hf Hf Hf Hf O O O O O Hf O O O Hf O O Hf O O O O O O O O O O O O O Hf O O Hf O O O O O Hf O O O O O O O Nb Nb Sn O O Nb Nb O O O Nb Sn O O O Nb O O O O O O O O O", "tags": "000001100110010111111111100010001000000110111110011101001001010011111110221112121112121112222121111112212212211121221112221222122211222211122112111111111111111111111111111", "positions_angstrom": [[9.438, 1.567, 7.6], [3.667, 6.087, 7.759], [10.252, 8.343, 5.98], [7.912, 2.169, 7.753], [0.241, 3.894, 8.881], [1.773, 8.641, 11.257], [8.179, 2.003, 13.295], [0.986, 3.529, 7.508], [6.335, 0.138, 7.514], [6.688, 6.176, 11.929], [5.96, 0.784, 11.899], [3.45, 8.221, 9.283], [4.907, 9.695, 5.623], [1.428, 2.343, 10.777], [9.073, 8.654, 8.479], [10.46, 3.65, 14.425], [8.854, 7.489, 15.277], [8.383, 4.577, 12.909], [2.228, 3.835, 12.785], [2.64, 1.124, 12.776], [3.074, 8.262, 12.183], [6.121, 7.165, 10.82], [4.904, 5.63, 15.196], [9.779, 3.964, 18.26], [10.399, 6.386, 10.766], [6.342, 1.71, 7.87], [2.511, 9.424, 8.693], [1.383, 8.343, 6.183], [9.272, 2.802, 11.001], [2.467, 2.821, 7.63], [5.47, 8.047, 7.563], [5.261, 2.635, 7.054], [6.096, 5.028, 14.238], [9.355, 0.16, 6.819], [1.267, 4.969, 6.834], [10.402, 2.577, 6.744], [9.43, 6.233, 9.22], [3.481, 10.419, 6.034], [10.253, 1.352, 8.994], [1.918, 9.865, 10.146], [5.002, 6.436, 9.921], [2.72, 5.62, 6.513], [2.589, 2.494, 11.895], [9.871, 8.369, 14.369], [5.859, 1.808, 9.426], [5.882, 8.592, 11.518], [9.752, 8.36, 12.68], [7.583, 8.795, 6.234], [6.082, 9.27, 6.699], [5.598, 2.111, 10.981], [3.721, 8.169, 13.672], [8.666, 7.591, 9.519], [2.229, 6.995, 5.749], [0.352, 4.89, 11.275], [9.071, 9.065, 6.89], [2.196, 9.582, 5.464], [2.28, 2.478, 15.24], [1.453, 8.596, 7.789], [3.56, 4.339, 5.846], [7.109, 7.504, 9.603], [3.37, 10.364, 7.675], [9.351, 7.938, 10.946], [4.518, 7.212, 8.572], [3.714, 2.834, 6.533], [6.687, 3.216, 11.465], [7.72, 6.977, 14.221], [8.166, 3.141, 12.121], [7.242, 5.678, 13.346], [1.265, 7.265, 10.544], [0.056, 2.674, 9.992], [4.078, 2.605, 11.235], [3.457, 1.497, 5.603], [0.104, 9.812, 22.509], [3.609, 2.038, 22.718], [8.508, 8.604, 16.465], [5.036, 9.108, 13.817], [5.857, 6.21, 19.912], [7.108, 0.566, 24.098], [5.671, 3.279, 20.786], [7.103, 9.812, 22.511], [1.374, 0.826, 20.545], [7.723, 6.421, 17.99], [2.584, 10.306, 18.475], [5.355, 6.973, 24.529], [8.282, 4.648, 17.27], [3.607, 0.564, 24.097], [2.347, 1.917, 19.138], [7.26, 9.849, 20.467], [5.708, 7.271, 18.244], [1.856, 8.403, 22.994], [8.856, 3.156, 23.014], [8.854, 4.53, 24.483], [1.857, 1.716, 24.533], [3.212, 9.087, 17.039], [5.356, 8.403, 22.994], [5.56, 2.273, 19.052], [4.26, 2.423, 15.966], [6.891, 10.164, 17.11], [9.09, 7.484, 19.001], [7.048, 4.772, 20.445], [3.495, 9.604, 20.277], [7.105, 5.822, 24.108], [3.605, 5.823, 24.108], [5.413, 9.044, 20.872], [8.855, 6.972, 24.529], [5.354, 9.777, 24.461], [6.989, 10.417, 14.814], [1.854, 4.53, 24.482], [5.357, 3.154, 23.014], [1.717, 8.733, 20.86], [8.576, 0.813, 16.681], [0.918, 1.803, 17.639], [0.105, 5.822, 24.107], [5.989, 1.566, 16.831], [3.604, 4.562, 22.528], [0.107, 0.566, 24.097], [8.782, 3.362, 20.893], [0.302, 6.64, 18.301], [1.593, 3.419, 20.275], [0.105, 4.564, 22.527], [5.355, 4.531, 24.482], [7.106, 4.564, 22.528], [3.956, 8.209, 18.84], [0.106, 2.041, 22.718], [8.859, 9.775, 24.462], [1.854, 6.972, 24.527], [4.098, 1.119, 20.003], [3.606, 7.286, 22.712], [0.105, 7.286, 22.71], [8.856, 8.401, 22.994], [8.949, 5.896, 20.27], [5.296, 9.001, 16.865], [1.858, 3.155, 23.014], [8.857, 1.715, 24.536], [7.105, 7.285, 22.711], [7.108, 2.04, 22.719], [7.24, 8.708, 18.732], [8.885, 8.511, 20.819], [10.288, 4.328, 20.194], [5.359, 1.715, 24.536], [1.857, 9.777, 24.462], [10.064, 9.441, 18.688], [1.333, 6.081, 14.558], [3.601, 9.811, 22.509], [10.155, 6.674, 12.563], [1.058, 8.644, 16.609], [1.167, 6.561, 16.584], [0.708, 4.918, 13.265], [2.134, 0.339, 14.463], [8.33, 9.295, 12.646], [6.936, 3.816, 18.571], [7.298, 1.858, 14.984], [0.758, 2.944, 16.131], [2.662, 8.895, 14.68], [8.991, 0.546, 20.68], [3.876, 2.768, 17.98], [6.528, 9.792, 12.873], [10.116, 10.033, 16.678], [5.567, 6.23, 16.545], [4.126, 6.708, 14.22], [3.473, 0.45, 15.966], [0.05, 10.084, 20.496], [6.7, 0.626, 19.027], [5.62, 2.319, 14.432], [2.896, 6.97, 16.825], [9.48, 6.168, 15.987], [0.348, 0.708, 15.209], [1.334, 4.557, 16.751], [0.628, 9.192, 12.307], [4.05, 4.35, 15.602], [8.042, 3.398, 15.772]]}, "structure_after_r2SCAN": {"cell_angstrom": [10.5, 10.5, 30.0], "elements": "Si O O O O Si O Si O O O O O O O O Si O O O O Si Si O Si Si Si Si O O O O O O O O O Si O O O Si Si O O O Si O Si Si Si Si O O Si O O O O O O O Si Si O O Si Si O Si O O O O O O O Hf O O O O O O Hf Hf Hf Hf Hf Hf Hf O O Hf Hf Hf Hf Hf Hf Hf Hf Hf Hf O O O O O Hf O O O Hf O O Hf O O O O O O O O O O O O O Hf O O Hf O O O O O Hf O O O O O O O Nb Nb Sn O O Nb Nb O O O Nb Sn O O O Nb O O O O O O O O O", "tags": "000001100110010111111111100010001000000110111110011101001001010011111110221112121112121112222121111112212212211121221112221222122211222211122112111111111111111111111111111", "positions_angstrom": [[9.438, 1.567, 7.6], [3.667, 6.087, 7.759], [10.252, 8.343, 5.98], [7.912, 2.169, 7.753], [0.241, 3.894, 8.881], [1.75, 8.574, 11.196], [8.068, 1.865, 13.24], [0.986, 3.529, 7.508], [6.335, 0.138, 7.514], [6.27, 5.917, 12.021], [5.843, 0.634, 11.822], [3.45, 8.221, 9.283], [4.907, 9.695, 5.623], [1.358, 2.238, 10.807], [9.073, 8.654, 8.479], [10.325, 3.43, 13.935], [8.631, 7.463, 15.106], [8.203, 4.506, 12.888], [2.315, 3.7, 12.771], [2.544, 0.988, 12.829], [3.03, 8.086, 12.077], [6.058, 6.971, 10.838], [4.662, 5.386, 15.149], [9.254, 3.92, 18.232], [10.477, 6.205, 10.596], [6.342, 1.71, 7.87], [2.511, 9.424, 8.693], [1.383, 8.343, 6.183], [9.226, 2.83, 10.997], [2.467, 2.821, 7.63], [5.47, 8.047, 7.563], [5.261, 2.635, 7.054], [6.125, 4.877, 14.518], [9.355, 0.16, 6.819], [1.267, 4.969, 6.834], [10.402, 2.577, 6.744], [9.43, 6.233, 9.22], [3.481, 10.419, 6.034], [10.253, 1.352, 8.994], [1.893, 9.841, 10.145], [4.965, 6.348, 9.852], [2.72, 5.62, 6.513], [2.546, 2.326, 11.9], [9.75, 8.141, 14.155], [5.826, 1.755, 9.401], [5.816, 8.431, 11.45], [9.624, 8.3, 12.492], [7.583, 8.795, 6.234], [6.082, 9.27, 6.699], [5.535, 1.99, 10.955], [3.63, 7.929, 13.586], [8.707, 7.645, 9.589], [2.229, 6.995, 5.749], [0.542, 4.781, 11.11], [9.071, 9.065, 6.89], [2.196, 9.582, 5.464], [1.846, 2.37, 15.208], [1.453, 8.596, 7.789], [3.56, 4.339, 5.846], [7.192, 7.231, 9.737], [3.37, 10.364, 7.675], [9.362, 8.378, 10.842], [4.518, 7.212, 8.572], [3.714, 2.834, 6.533], [6.607, 3.095, 11.445], [7.471, 6.976, 14.057], [8.078, 3.056, 12.119], [7.049, 5.551, 13.376], [1.206, 7.256, 10.417], [0.026, 2.667, 10.005], [4.001, 2.42, 11.19], [3.457, 1.497, 5.603], [-0.34, 9.656, 22.342], [3.165, 1.882, 22.55], [8.239, 8.556, 16.265], [4.891, 8.912, 13.758], [5.479, 6.043, 19.796], [6.663, 0.409, 23.931], [5.259, 3.093, 20.576], [6.659, 9.655, 22.344], [0.949, 0.682, 20.3], [7.368, 6.26, 17.802], [2.176, 10.158, 18.245], [4.911, 6.816, 24.362], [7.863, 4.462, 17.093], [3.163, 0.408, 23.93], [1.887, 1.749, 18.84], [6.818, 9.695, 20.31], [5.298, 7.138, 18.181], [1.411, 8.247, 22.827], [8.412, 3.0, 22.846], [8.41, 4.374, 24.316], [1.413, 1.559, 24.366], [2.818, 8.899, 16.836], [4.912, 8.246, 22.826], [5.108, 2.092, 18.823], [3.9, 2.13, 15.677], [6.541, 9.973, 16.964], [8.689, 7.317, 18.862], [6.649, 4.558, 20.266], [3.038, 9.475, 20.086], [6.661, 5.666, 23.941], [3.161, 5.666, 23.94], [4.965, 8.891, 20.69], [8.411, 6.815, 24.362], [4.91, 9.62, 24.293], [6.757, 10.308, 14.705], [1.409, 4.374, 24.315], [4.913, 2.998, 22.847], [1.283, 8.601, 20.696], [8.209, 0.668, 16.608], [0.352, 1.47, 17.373], [-0.339, 5.665, 23.94], [5.63, 1.38, 16.671], [3.16, 4.406, 22.361], [-0.338, 0.409, 23.93], [8.363, 3.231, 20.737], [-0.057, 6.498, 18.209], [1.142, 3.26, 19.972], [-0.34, 4.407, 22.36], [4.911, 4.374, 24.315], [6.662, 4.408, 22.36], [3.527, 8.061, 18.672], [-0.338, 1.884, 22.551], [8.414, 9.619, 24.294], [1.41, 6.815, 24.36], [3.616, 0.998, 19.791], [3.162, 7.13, 22.545], [-0.339, 7.129, 22.543], [8.412, 8.245, 22.827], [8.514, 5.794, 20.175], [4.93, 8.852, 16.714], [1.414, 2.998, 22.846], [8.413, 1.558, 24.368], [6.661, 7.129, 22.544], [6.664, 1.884, 22.552], [6.87, 8.549, 18.573], [8.453, 8.385, 20.669], [9.881, 4.245, 20.102], [4.914, 1.559, 24.369], [1.413, 9.621, 24.295], [9.673, 9.279, 18.574], [1.115, 5.947, 14.403], [3.157, 9.654, 22.342], [9.94, 6.581, 12.196], [0.697, 8.552, 16.434], [0.746, 6.338, 16.491], [0.751, 4.759, 13.087], [1.639, -0.162, 14.133], [8.201, 9.263, 12.646], [6.486, 3.645, 18.328], [7.168, 1.687, 14.924], [0.205, 2.719, 15.799], [2.464, 8.53, 14.552], [8.532, 0.418, 20.526], [3.444, 2.51, 17.675], [6.384, 9.642, 12.809], [9.894, 10.072, 16.683], [5.038, 6.016, 16.581], [4.036, 6.44, 14.05], [2.992, 0.218, 15.642], [-0.404, 9.968, 20.369], [6.243, 0.451, 18.879], [5.524, 2.238, 14.342], [2.465, 6.78, 16.699], [9.198, 6.115, 15.812], [-0.058, 0.481, 14.914], [0.68, 4.344, 16.531], [0.674, 9.124, 12.384], [3.778, 4.08, 15.338], [8.353, 3.075, 15.681]]}, "run_times": ["melt and quench of 2 cells with the learned potential PET-MAD, 64 runs (171 atoms): 3,361 to 6,929 s each on 4 vCPUs (AMD EPYC, Intel Xeon).", "r²SCAN relaxation, 128 runs (171 atoms): 155 to 892 s each on 16 vCPUs (AMD EPYC, Intel Xeon).", "HSE06 single point, 4 runs (171 atoms): 633 to 824 s each on 16 vCPUs (AMD EPYC, Intel Xeon)."]}